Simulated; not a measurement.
{"title": "The residual resistivity of NiSi (MnP type) with C between the sites (begun at the place that a DFT search chose), 3.1 for each 100 of all its sites", "composition, at.%": {"Ni": 48.5, "Si": 48.5, "C": 3.0}, "the perfect crystal": "NiSi (MnP type), Pnma (62)", "series": ["The residual resistivity of NiSi (MnP type) with C between the sites (begun at the place that a DFT search chose)", "The residual resistivity of NiSi (MnP type) with defects, about 3 for each 100 of all the crystal's sites", "The residual resistivity of conductors with C between the sites, about 3 for each 100 of all the crystal's sites"], "method": "The Kubo–Greenwood formula, summed by our own script on the levels and velocities of plane-wave PAW DFT in VASP 6.6.1, in r²SCAN, PBEsol and LDA, all on structures that PBEsol relaxed at 520 eV on 2×2×2 k-points. Each method has one self-consistent run on each cell, on 8 other inequivalent k-points, at 400 eV, with a Gaussian smearing of 0.1 eV and the PBE PAW datasets C, Si and Ni. These cells have no spin, since PBEsol, begun with parallel moments, had kept none over 0.15 μB by the end of its relaxation, though its iterations can lose weak ones. A periodic cell conducts perfectly by itself, so each one's conductivity, as a mean over directions, was summed with an added scattering rate η of 0.1 to 0.5 eV (a Lorentzian's half width), and fitted to 1/(ρ + aη) + cη. The result is the cells' mean ρ, and the extrapolation is our own. The atoms are at rest, so it leaves out phonons, as well as grain boundaries, surfaces, spin–orbit coupling and localisation beyond the cell.", "structures found by": "Three supercells of different shapes each had 96 Ni and 96 Si sites. In each, 6 C atoms were put at random, but at least 2.45 Å apart, on images of one place. That place is the lowest that our other runs' first search by DFT found for a lone one, as the learned potential PET-MAD then relaxed it. The potential's own search chose another. Each cell was shaken and relaxed on PET-MAD, and PBEsol then relaxed its atoms and its cell. The disorder is frozen in, and wasn't annealed. We didn't calculate whether the crystal would hold so much, or would hold it in this form, so a real film may instead have other defects, clusters or a second phase.", "our tests": "We compared about 680 of our results with about 3 defects for each 100 sites, in PBEsol, with the dilute limit by another method and program, which they needn't match exactly. In hosts with ample carriers, about 530 defects with no spin gave a median of 0.99 times that limit, with four fifths between 0.78 and 1.22 times, and all between 0.3 and 2.5. Another 70 weak scatterers, whose limit is under 5 µΩ·cm, gave 0.8 to 2.3 times, and 34 that were run with spin 0.2 to 1.9. In semimetals and other hosts with few carriers, 46 gave 0.1 to 3.3 times. That leaves out the cases that we call unresolved and ten whose guests lay in another place, and no larger amount was compared. The functionals share these errors, so their spread is no bound on them.", "lab check": "This method narrowly passed its lab check on crystals. r²SCAN (or PBEsol, for three with moments) was off by a factor of 1.32 on average, where our limit for passing is 1.35, against the measured residual resistivities of 21 crystals with 2 to 26% of vacancies or solutes. It gave 0.6 to 1.3 times the measured value, but 3.5 times for one nitride whose perfect crystal is unstable. It put in the right order all ten pairs that differ only in amount, and whose measured values differ by over 20%. None had interstitials or exchanged atoms, and none was of NiAl, TiN, Ru, Mo, Rh or Ir.", "results": {"r²SCAN": {"the residual resistivity, in µΩ·cm": 73.2, "the same from each cell alone, µΩ·cm": [64.2, 77.1, 78.5], "the same from η of 0.2 to 0.6 eV, µΩ·cm": 80.0, "the same for the perfect crystal, which should give zero, µΩ·cm": 0.9, "states at the Fermi level, per eV and atom": 0.28, "the perfect crystal's states there": 0.26}, "PBEsol": {"the residual resistivity, in µΩ·cm": 72.3, "the same from each cell alone, µΩ·cm": [63.0, 76.3, 77.5], "the same from η of 0.2 to 0.6 eV, µΩ·cm": 78.8, "the same for the perfect crystal, which should give zero, µΩ·cm": 0.9, "states at the Fermi level, per eV and atom": 0.3, "the perfect crystal's states there": 0.27}, "LDA": {"the residual resistivity, in µΩ·cm": 72.0, "the same from each cell alone, µΩ·cm": [62.7, 75.7, 77.6], "the same from η of 0.2 to 0.6 eV, µΩ·cm": 78.5, "the same for the perfect crystal, which should give zero, µΩ·cm": 0.9, "states at the Fermi level, per eV and atom": 0.29, "the perfect crystal's states there": 0.27}}, "the methods' range, as % of their mean": 2, "the resistivity over the number of defects for each 100 of all the sites, µΩ·cm": {"r²SCAN": 23, "PBEsol": 23, "LDA": 23}, "each element's rough share of the states at the Fermi level within the atoms' spheres, in r²SCAN, %": {"Ni": 81, "Si": 17, "C": 2}, "cells with as many guests that began elsewhere (each has its own random arrangements)": {"begun at the place that a learned potential chose": {"r²SCAN": {"their mean energy over these cells', eV for each guest": 0.12, "the residual resistivity, in µΩ·cm": 82.5}, "PBEsol": {"their mean energy over these cells', eV for each guest": 0.13, "the residual resistivity, in µΩ·cm": 80.2}, "LDA": {"their mean energy over these cells', eV for each guest": 0.14, "the residual resistivity, in µΩ·cm": 79.6}}}, "the relaxed cells, in PBEsol": {"density, g/cm³": 6.01, "the perfect crystal's density, g/cm³": 6.09, "swelling over the perfect crystal with as many sites, % by volume (unsure by 0.5 points or more)": 2.2, "a guest's mean number of host atoms within 1.25 times its distance from the second nearest": {"Si": 2.8, "Ni": 3.0}, "the largest principal strain of any cell against the perfect crystal, at equal volumes, % (unsure by up to 2 points)": 2.4, "rms move of the atoms from their sites, Å": 0.15, "shortest and typical distance from an atom of the first element to the nearest of the second, Å": {"C–C": [3.0, 3.97], "C–Ni": [1.9, 1.92], "C–Si": [1.81, 1.83], "Ni–Ni": [2.54, 2.61], "Ni–Si": [2.16, 2.27], "Si–Si": [2.5, 2.64]}}, "the first cell": {"vectors, Å": [[-0.001, 6.826, -11.255], [-10.222, -6.759, -5.589], [-10.171, 6.708, 5.557]], "atoms, Å": [["C", -12.81, 5.74, -11.89], ["C", -15.35, 6.09, -7.85], ["C", -7.68, -0.57, -6.27], ["C", -12.68, 3.91, 0.58], ["C", -12.78, -2.84, -4.98], ["C", -7.66, 3.98, 0.62], ["Si", -14.32, 0.86, -5.15], ["Si", -13.61, 2.57, -2.35], ["Si", -11.39, 2.62, -0.43], ["Si", -11.85, 0.86, -3.32], ["Si", -14.55, 0.74, 0.48], ["Si", -13.65, 9.31, -7.88], ["Si", -11.06, 9.39, -6.15], ["Si", -11.78, 7.6, -8.68], ["Si", -14.13, 4.3, -11.01], ["Si", -13.53, 6.01, -7.83], ["Si", -11.12, 5.9, -6.08], ["Si", -11.93, 4.28, -8.95], ["Si", -14.4, 4.2, -5.15], ["Si", -13.7, 6.02, -2.48], ["Si", -11.01, 6.01, -0.6], ["Si", -11.8, 4.25, -3.37], ["Si", -14.51, 4.13, 0.46], ["Si", -3.51, -0.79, -2.4], ["Si", -11.02, 12.74, -6.2], ["Si", -11.75, 4.16, 2.24], ["Si", -14.36, 7.73, -5.02], ["Si", -3.41, 2.66, -7.94], ["Si", -11.08, 9.31, -0.54], ["Si", -11.81, 7.66, -3.42], ["Si", -9.37, -2.67, -5.07], ["Si", -8.62, -0.87, -2.32], ["Si", -6.06, 6.0, -11.77], ["Si", -6.75, -2.63, -3.2], ["Si", -9.28, 0.9, -10.7], ["Si", -8.64, 2.72, -8.09], ["Si", -5.97, 2.65, -6.06], ["Si", -6.71, 1.03, -9.01], ["Si", -9.06, 0.77, -5.22], ["Si", -8.53, 2.58, -2.34], ["Si", -6.24, 2.57, -0.48], ["Si", -6.81, 0.82, -3.33], ["Si", -9.36, 0.77, 0.44], ["Si", -8.57, 9.22, -7.9], ["Si", -5.98, 9.29, -6.22], ["Si", -6.75, 7.47, -8.8], ["Si", -9.34, 4.28, -10.82], ["Si", -8.61, 5.89, -7.95], ["Si", -6.03, 5.9, -6.05], ["Si", -6.76, 4.32, -8.89], ["Si", -9.3, 4.21, -5.13], ["Si", -8.59, 5.99, -2.44], ["Si", -5.9, 6.01, -0.56], ["Si", -6.71, 4.27, -3.34], ["Si", -9.49, 4.14, 0.47], ["Si", -8.56, 5.92, 3.21], ["Si", -16.19, 5.86, -11.86], ["Si", -6.69, 4.13, 2.23], ["Si", -9.29, 7.63, -5.11], ["Si", -8.54, 9.3, -2.4], ["Si", -16.21, 2.52, -6.07], ["Si", -6.67, 7.67, -3.38], ["Si", -9.22, 7.63, 0.39], ["Si", -18.74, 2.5, -2.37], ["Si", -16.25, 2.5, -0.5], ["Si", -16.94, 0.84, -3.31], ["Si", -9.21, 11.01, -5.27], ["Si", -18.67, 5.92, -7.98], ["Si", -16.27, 5.9, -6.15], ["Si", -17.01, 4.15, -8.94], ["Si", -4.14, 0.91, -5.16], ["Si", -3.43, 2.56, -2.34], ["Si", -11.33, -4.17, -6.03], ["Si", -1.66, 0.88, -3.31], ["Si", -4.26, 0.7, 0.37], ["Si", -13.74, 2.31, -13.63], ["Si", -11.08, 2.51, -11.77], ["Si", -11.76, 0.74, -14.39], ["Si", -4.13, 4.35, -10.83], ["Si", -3.44, 5.93, -7.98], ["Si", -11.08, -0.82, -11.64], ["Si", -1.6, 4.34, -8.88], ["Si", -4.16, 4.27, -5.12], ["Si", -13.7, -0.76, -8.02], ["Si", -11.03, -0.74, -6.14], ["Si", -11.83, -2.47, -8.92], ["Si", -14.6, -2.65, -5.1], ["Si", -13.71, -0.91, -2.33], ["Si", -10.99, 5.96, -11.78], ["Si", -11.73, -2.67, -3.44], ["Si", -14.41, 0.89, -10.74], ["Si", -13.65, 2.56, -8.01], ["Si", -11.11, 2.55, -6.1], ["Si", -11.83, 0.89, -8.95], ["Si", -9.27, -5.97, -5.14], ["Si", -8.55, 2.54, -13.52], ["Si", -6.02, 2.77, -11.62], ["Si", -16.69, 7.42, -8.86], ["Si", -9.29, -2.5, -10.71], ["Si", -8.63, -0.78, -7.89], ["Si", -5.85, -0.72, -6.16], ["Si", -16.91, 4.2, -3.3], ["Ni", -15.26, 0.85, -1.76], ["Ni", -12.78, 2.57, -4.58], ["Ni", -10.22, 2.47, -3.9], ["Ni", -12.74, 0.87, -1.12], ["Ni", -15.22, 7.87, -7.13], ["Ni", -12.88, 2.09, 1.25], ["Ni", -10.26, 2.39, 1.79], ["Ni", -12.64, 7.68, -6.52], ["Ni", -15.27, 4.13, -7.37], ["Ni", -12.85, 6.16, -10.0], ["Ni", -10.28, 5.9, -9.51], ["Ni", -12.72, 4.21, -6.69], ["Ni", -15.23, 4.17, -1.77], ["Ni", -12.83, 5.93, -4.63], ["Ni", -10.27, 5.92, -3.9], ["Ni", -12.68, 4.49, -1.26], ["Ni", -5.03, 4.36, -13.02], ["Ni", -12.76, 5.91, 0.96], ["Ni", -10.22, 5.97, 1.65], ["Ni", -12.64, 11.1, -6.83], ["Ni", -5.02, 1.03, -7.43], ["Ni", -12.73, 9.41, -4.6], ["Ni", -10.2, 9.39, -3.94], ["Ni", -12.67, 7.63, -1.17], ["Ni", -10.14, 4.23, -13.04], ["Ni", -7.74, -1.09, -4.44], ["Ni", -5.18, -0.78, -3.93], ["Ni", -7.63, 4.3, -12.29], ["Ni", -10.15, 0.97, -7.42], ["Ni", -7.75, 2.68, -10.23], ["Ni", -5.11, 2.78, -9.44], ["Ni", -7.56, 1.27, -6.88], ["Ni", -10.18, 0.94, -1.75], ["Ni", -7.7, 2.57, -4.55], ["Ni", -5.14, 2.54, -3.87], ["Ni", -7.65, 0.82, -1.1], ["Ni", -10.1, 7.57, -7.28], ["Ni", -7.74, 2.14, 1.21], ["Ni", -5.21, 2.31, 1.71], ["Ni", -7.61, 7.54, -6.64], ["Ni", -10.22, 4.26, -7.39], ["Ni", -7.74, 5.95, -10.21], ["Ni", -5.15, 5.9, -9.51], ["Ni", -7.63, 4.25, -6.67], ["Ni", -10.15, 4.16, -1.76], ["Ni", -7.71, 5.95, -4.59], ["Ni", -5.15, 5.95, -3.89], ["Ni", -7.57, 4.45, -1.21], ["Ni", -10.09, 11.03, -7.48], ["Ni", -7.66, 5.95, 0.99], ["Ni", -15.33, -0.82, -3.92], ["Ni", -7.57, 11.0, -6.86], ["Ni", -10.14, 7.69, -1.86], ["Ni", -7.67, 9.29, -4.67], ["Ni", -15.32, 2.69, -9.6], ["Ni", -7.56, 7.62, -1.15], ["Ni", -10.13, 7.64, 3.8], ["Ni", -17.89, 2.54, -4.58], ["Ni", -15.33, 2.5, -3.87], ["Ni", -17.77, 0.77, -1.1], ["Ni", -10.1, 11.0, -1.79], ["Ni", -17.86, 5.91, -10.24], ["Ni", -15.37, 5.59, -9.71], ["Ni", -17.81, 4.19, -6.7], ["Ni", -5.11, 0.9, -1.8], ["Ni", -2.59, 2.61, -4.57], ["Ni", -10.27, -4.21, -9.46], ["Ni", -2.51, 0.81, -1.12], ["Ni", -5.06, 7.49, -7.36], ["Ni", -12.85, -4.73, -4.46], ["Ni", -10.21, -4.4, -3.82], ["Ni", -12.69, 0.79, -12.23], ["Ni", -5.04, 4.32, -7.35], ["Ni", -2.55, 5.99, -10.22], ["Ni", -10.19, -0.83, -15.1], ["Ni", -2.47, 4.31, -6.66], ["Ni", -5.04, 4.18, -1.75], ["Ni", -12.81, -0.79, -10.18], ["Ni", -10.23, -0.8, -9.46], ["Ni", -12.7, -2.32, -6.81], ["Ni", -15.25, 4.15, -13.14], ["Ni", -12.77, -0.84, -4.53], ["Ni", -10.25, -0.79, -3.9], ["Ni", -12.66, 3.93, -12.64], ["Ni", -15.24, 0.93, -7.42], ["Ni", -12.8, 2.54, -10.24], ["Ni", -10.32, 2.64, -9.55], ["Ni", -12.7, 0.87, -6.72], ["Ni", -10.09, 0.8, -12.93], ["Ni", -7.7, -4.33, -4.47], ["Ni", -15.39, 2.44, 1.78], ["Ni", -7.6, 0.93, -12.22], ["Ni", -10.18, -2.59, -7.32], ["Ni", -7.7, -0.79, -10.07], ["Ni", -15.38, 5.94, -3.96], ["Ni", -7.65, -2.56, -6.65]]}, "run_times": ["relaxations with the learned potential PET-MAD, and not DFT, 5 runs (57 to 198 atoms): 23 to 2,319 s each on 4 vCPUs (AMD EPYC).", "PBEsol test for moments, in VASP, 4 runs (192 to 198 atoms): 892 to 1,684 s each on 32 vCPUs (AMD EPYC).", "PBEsol relaxation, in VASP, 7 runs (192 to 198 atoms): 750 to 6,829 s each on 32 vCPUs (AMD EPYC, Intel Xeon).", "r²SCAN single point with optical matrix elements, in VASP, 6 runs (192 to 198 atoms): 1,373 to 2,945 s each on 32 vCPUs (AMD EPYC, Intel Xeon).", "PBEsol single point with optical matrix elements, in VASP, 6 runs (192 to 198 atoms): 1,057 to 2,118 s each on 32 vCPUs (AMD EPYC, Intel Xeon).", "LDA single point with optical matrix elements, in VASP, 6 runs (192 to 198 atoms): 983 to 2,459 s each on 32 vCPUs (AMD EPYC, Intel Xeon)."]}